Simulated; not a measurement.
{"formula": "Y2IrAuAl4", "space_group": "Amm2", "property": "Mössbauer parameters", "of": {"nucleus": "197Au"}, "method": {"name": "r²SCAN", "program": "dft", "known_error": "Those of linear gold(I) were 11 to 38% too small, and those of square-planar gold(III) up to 1.9 mm/s off, most of all where the measured one is near zero."}, "notes": ["Spin–orbit coupling is left out, which can move the gradients at and beside Ir and Au. In our tests it moved some heavy elements' by next to nothing, and Bi's in Bi₂Se₃ by over half.", "The line was fitted to shifts from −1.47 to +2.45 mm/s, so one outside that range may be further off."], "structure": {"cell": {"a": 6.982, "b": 4.246, "c": 10.37}, "sites": [["Y", "2a", 0, 0, 0], ["Y", "2b", 0.5, 0, 0.1392], ["Ir", "2a", 0, 0, 0.2801], ["Au", "2b", 0.5, 0, 0.8561], ["Al", "4c", 0.1891, 0, 0.7161], ["Al", "4c", 0.2983, 0, 0.4213]], "relaxed_in": "r²SCAN", "starting_structure": "a calculated one from the Open Quantum Materials Database"}, "values": {"sites": {"Au": {"isomer_shift_mm_per_s": null, "quadrupole_splitting_mm_per_s": 1.78, "Vzz_1e21_V_per_m2": 16.6, "asymmetry": 0.25, "Vzz_axis": "along a"}}}, "ground_state": {"method": "r²SCAN", "program": "dft", "energy_above_hull_meV_per_atom": 50, "magnetic_order": "none"}, "notes_on_the_results": {"notes": ["The parameters are for atoms at rest. Velocities are for the γ ray of 77.3 keV. The splitting has the sign of eQVzz, for the ground level's tabulated quadrupole moment Q of +547 mb (Stone, IAEA, INDC(NDS)-0833, 2021).", "At Au the isomer shift comes out as +5.46 mm/s.", "By Löwdin's projections in the DFT code, Au's d orbitals hold 9.49 electrons, and dxy + dx²−y² − (dxz + dyz)/2 − dz² is +0.01, with z along the axis of Vzz. These counts move charge from anions to cations, so they compare only between sites with like neighbours, and to about 0.03 electron. A positive imbalance makes Vzz more positive, but uneven p orbitals, which aren't counted, often outweigh it.", "The isomer shift is against a source in Pt, from the density at the nucleus by a straight line that is fitted to the measured shifts of 12 sites. It misses those by nearly a fifth of their range, so the shift isn't given as a value."]}, "run_times": {"this_property": ["r²SCAN single point with electric field gradients (8 atoms, 2,700 k-points): 2.9 min on 4 vCPUs (Intel Xeon).", "r²SCAN single point with electric field gradients on a coarser k-mesh as a check (8 atoms, 1,344 k-points): 2.3 min on 4 vCPUs (Intel Xeon).", "r²SCAN single point (8 atoms, 576 k-points): 26 s on 4 vCPUs (AMD EPYC).", "Together these used 23 vCPU-minutes."]}}